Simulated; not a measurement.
{"formula": "NaHg(SO4)F", "space_group": "C2/c", "property": "refractive index and optical absorption", "method": {"name": "r²SCAN by independent particles, moved to HSE06's gap, without excitons, local fields, phonons or spin–orbit coupling", "program": "dft", "known_error": "In our tests on 54 crystals with direct gaps over 1.2 eV, it missed the refractive index measured below the gap by 3% on average, while Abbe numbers were about a quarter too high, and absorption near the edge was often only half the measured."}, "notes": ["If p, d or f levels of Hg form a band edge, spin–orbit coupling mixes them, which can brighten a weak or forbidden transition, though not one that parity forbids, and can shrink the spread between polarisations.", "The onsets share the error of HSE06's gap. In our tests on 150 semiconductors to which it gave 1 to 4 eV, HSE06 missed the measured gap by 0.3 eV on average, and was up to about 1 eV too narrow in ionic ones.", "The remaining notes are on the crystal's structure and ground state.", "The gap in r²SCAN is typically 20 to 30% too narrow, by our tests."], "structure": {"cell": {"a": 6.756, "b": 8.984, "c": 7.719, "beta": 108.06}, "sites": [["Na", "4e", 0, 0.359, 0.25], ["Hg", "4a", 0, 0, 0], ["S", "4e", 0, 0.6944, 0.25], ["O", "8f", 0.1286, 0.4011, 0.8984], ["O", "8f", 0.1365, 0.2083, 0.6784], ["F", "4e", 0, 0.1149, 0.25]], "relaxed_in": "r²SCAN", "starting_structure": "a calculated one from the Open Quantum Materials Database"}, "values": {"refractive_index_at_long_wavelengths": 1.66, "electronic_permittivity": 2.77, "refractive_index_at_589_nm": 1.69, "refractive_index_at_589_nm_by_polarisation": {"at 7° from a": 1.64, "along b": 1.7, "nearly perpendicular to the ab plane": 1.72}, "birefringence_at_long_wavelengths": 0.067, "birefringence_at_589_nm": 0.075, "abbe_number": 40, "onset_of_direct_absorption_at_1_per_μm_eV": 4.57, "onset_above_band_gap_eV": 0.86, "onset_of_direct_absorption_at_10_per_μm_eV": 5.25, "direct_absorption_at_589_nm_per_μm": 0, "efficiency_of_an_ideal_solar_cell_0.5_μm_thick_by_direct_absorption_percent": 0.0}, "ground_state": {"method": "r²SCAN", "program": "dft", "energy_above_hull_meV_per_atom": 30, "magnetic_order": "none"}, "notes_on_the_results": {"notes": ["Every transition is moved up by 1.22 eV, which makes the least direct gap 3.79 eV, as in HSE06. The band gap in HSE06 is 3.71 eV, and without phonons nothing is absorbed between the two.", "The transition across r²SCAN's least direct gap, at Γ, is forbidden or nearly so: its Kane energy 2|p|²/m is under 0.01 eV. The first transition at that point whose mean Kane energy is 1 eV or more lies 2.04 eV higher.", "Direct absorption that is under 1 per μm, but can still matter in a thick piece, begins at the least direct gap of 3.79 eV.", "Some polarisation reaches 1 per μm at 4.53 eV, and at 4.73 eV all of them do, a spread of 0.21 eV. The first polarisation lies along c and the last nearly perpendicular to the bc plane, 81° apart.", "Up to 11 eV, the mean ε₂, smoothed by 0.1 eV, has a peak of 1.6 at 6.5 eV.", "Spin–orbit coupling, which is left out, narrows the band gap by 0.06 eV, but hardly changes the least direct one."]}, "run_times": {"this_property": ["HSE06 single point with band energies (16 atoms, 45 k-points, bands at 6 k-points): 15 s on 16 vCPUs (AMD EPYC).", "r²SCAN single point with independent-particle optics (16 atoms, 100 k-points, 115 bands, k·p interpolation between the k-points): 71 s on 4 vCPUs (Intel Xeon).", "r²SCAN single point with independent-particle optics (16 atoms, 100 k-points, 1 k-point for the optics, 26 empty bands): 25 s on 4 vCPUs (Intel Xeon).", "Together these used 10 vCPU-minutes."]}}